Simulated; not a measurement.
{"formula": "Cu2CdSnTe3Se", "space_group": "Cm", "property": "electric field gradients and quadrupole couplings", "method": {"name": "r²SCAN+rVV10", "program": "dft", "known_error": "In our tests on 74 crystals, 83 quadrupole couplings of various elements lay typically 10% from the measured ones, and within 25% four times in five, though small ones can be far off."}, "notes": ["The gradients are for atoms at rest. Vzz is the tensor's principal value of largest size. A coupling is the size of eQVzz/h, for the isotope's tabulated quadrupole moment Q (Stone, IAEA, INDC(NDS)-0833, 2021). A site's number counts its element's sites in the structure's order.", "Spin–orbit coupling is left out, which can move the gradients at and beside Sn and Te. In our tests it moved some heavy elements' by next to nothing, and Bi's in Bi₂Se₃ by over half.", "The remaining notes are on the crystal's structure and ground state.", "r²SCAN+rVV10 puts Cu's and Ag's filled d levels too high, so such a compound's gap is typically 0.6 to 1.1 eV too narrow, and can close.", "With spin–orbit coupling a gap in r²SCAN+rVV10 is usually too narrow, so it needn't be nearer the real one than the gap without."], "values": {"sites": {"Cu": {"Vzz_1e21_V_per_m2": -0.88, "asymmetry": 0.35, "Vzz_axis": "at 25° to its shortest bond (to Se)", "isotope": "63Cu", "quadrupole_coupling_size_MHz": 4.68, "highest_NQR_line_MHz": 2.39}, "Cd": {"Vzz_1e21_V_per_m2": -0.71, "asymmetry": 0.12}, "Sn": {"Vzz_1e21_V_per_m2": 2.47, "asymmetry": 0.23}, "Te1": {"Vzz_1e21_V_per_m2": 38.0, "asymmetry": 0.24}, "Te2": {"Vzz_1e21_V_per_m2": 38.7, "asymmetry": 0.4}, "Se": {"Vzz_1e21_V_per_m2": 22.0, "asymmetry": 0.26}}}, "structure": {"cell": {"a": 8.645, "b": 8.661, "c": 7.406, "beta": 125.35}, "sites": [["Cu", "4b", 0, 0.2374, 0], ["Cd", "2a", 0.4826, 0, 0.478], ["Sn", "2a", 0.0055, 0, 0.483], ["Te", "2a", 0.6099, 0, 0.2022], ["Te", "4b", 0.1379, 0.2489, 0.7732], ["Se", "2a", 0.1045, 0, 0.2104]], "relaxed_in": "r²SCAN+rVV10", "starting_structure": "a calculated one from the Open Quantum Materials Database"}, "ground_state": {"method": "r²SCAN+rVV10", "program": "dft", "energy_above_hull_meV_per_atom": 25, "magnetic_order": "none"}, "notes_on_the_results": {"notes": ["By Löwdin's projections, Cu's d orbitals hold 9.83 electrons, and dxy + dx²−y² − (dxz + dyz)/2 − dz² is −0.01, with z along the axis of Vzz. These counts move charge from anions to cations, so they compare only between sites with like neighbours, and to about 0.03 electron. A positive imbalance makes Vzz more positive, but uneven p orbitals, which aren't counted, often outweigh it."]}, "run_times": {"this_property": ["r²SCAN+rVV10 single point with electric field gradients (8 atoms, 180 k-points): 35 s on 4 vCPUs (AMD EPYC).", "r²SCAN+rVV10 single point (8 atoms, 180 k-points): 44 s on 4 vCPUs (AMD EPYC).", "Together these used 5.3 vCPU-minutes."]}}